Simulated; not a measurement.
{"formula": "Ca2P", "space_group": "I4/mmm", "property": "plasma frequency and Fermi velocity", "method": {"name": "r²SCAN+rVV10", "program": "The DFT code and BoltzTraP2 26.3.1", "known_error": "In our tests on 28 metals, its plasma frequencies missed the measured ones by 13% in the median and were mostly too high, most of all in the magnets Fe and FeSn, at 1.7 and 2.6 times the measured."}, "notes": ["BoltzTraP2 interpolated the bands from 5957 irreducible k-points. The sums over the Fermi surface are at 300 K, without spin–orbit coupling. The plasma frequency is Drude's, unscreened. All electrons are taken to have one mean free path λ, which isn't calculated. Correlations that make electrons heavier are left out."], "caution": "Some of these results are doubtful; see the notes after them.", "values": {"plasma_frequency_eV": 0.87, "rms_fermi_velocity_1e5_m_per_s": 1.63, "resistivity_times_mean_free_path_1e-16_ohm_m2": 120, "lowest_plasma_frequency_eV": 0.32, "highest_plasma_frequency_eV": 1.04, "resistivity_times_mean_free_path_along_best_axis_1e-16_ohm_m2": 86.2, "resistivity_times_mean_free_path_along_worst_axis_1e-16_ohm_m2": 567}, "structure": {"cell": {"a": 4.442, "c": 15.423}, "sites": [["Ca", "4c", 0, 0.5, 0], ["Ca", "4e", 0, 0, 0.1802], ["P", "4e", 0, 0, 0.3661]], "relaxed_in": "r²SCAN+rVV10", "starting_structure": "a calculated one from the Open Quantum Materials Database"}, "ground_state": {"method": "r²SCAN+rVV10", "program": "dft", "energy_above_hull_meV_per_atom": 71, "magnetic_order": "none"}, "notes_on_the_results": {"notes": ["The plasma frequency is 1.04 eV in the ab plane and 0.32 along c, with a root mean square of 0.87. On their own k-mesh, these sums have 0.28 states per eV and atom at the Fermi level.", "The resistivity times λ is 86.2 × 10⁻¹⁶ Ω m² in the ab plane and 567 along c, with a harmonic mean of 120.", "In this method it has few carriers, whose number rests on a slight overlap of the bands, so these figures are only rough."]}, "run_times": {"this_property": ["r²SCAN+rVV10 single point with band energies (6 atoms, 400 k-points, bands at 60 k-points): 13 s on 4 vCPUs (Intel Xeon).", "r²SCAN+rVV10 single point with band energies, 11 runs (6 atoms, 400 k-points): from 6 s (bands at 320 k-points) to 33 s (bands at 2,208 k-points) on 16 vCPUs (Intel Xeon), summing to 2.5 min.", "BoltzTraP2, band interpolation and Boltzmann transport, 5 runs (6 atoms, 3 bands): from 2 s (60 irreducible k-points) to 36 s (2,208 irreducible k-points) on 4 vCPUs (AMD EPYC), summing to 49 s.", "BoltzTraP2, band interpolation and Boltzmann transport (6 atoms, 3 bands, 5,957 irreducible k-points): 2.3 min on 32 vCPUs (AMD EPYC).", "Together these used 2.0 vCPU-hours."]}}